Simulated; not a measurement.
{"formula": "WOF4", "space_group": "P-1", "property": "an error bar on a formation energy", "method": {"name": "BEEF-vdW's ensemble, starting from the crystal as relaxed in r²SCAN+rVV10", "program": "VASP 6.6.1", "settings": {"compare": "elements"}, "run_in": "BEEF-vdW", "as_run": ["Energies in BEEF-vdW, by VASP. Each spread is one standard deviation over its ensemble of functionals, with the structures and densities held.", "The crystal was relaxed again in BEEF-vdW, without spin, as its ground state had no moments, and its volume grew by 20.1%."], "by_quantity": ["formation energy: BEEF-vdW, with its ensemble's spread"], "in_general": "The crystal, its elements and competing phases are relaxed in BEEF-vdW, which has an ensemble of variants (Wellendorff et al., 2012). All variants are GGAs with the same dispersion, so their spread misses shared errors. Of our 124 nonmagnetic compounds, 65% had a measured enthalpy within one spread. BEEF-vdW's formation enthalpies averaged 0.18 eV per atom too shallow for insulators, 0.12 for carbides, nitrides and borides, and about right for intermetallics. VASP gives the energies, their parts, forces and stresses, and ASE makes the ensemble's members from the parts. Our own scripts step the structures to their minima, take differences between phases, and work out the members' spread and shares.", "caveats": ["The real crystal has rings of four W joined through F, with O and F mixed on outer sites. This is an ordered model of it, in P-1."]}, "notes": ["Energies in BEEF-vdW, by VASP. Each spread is one standard deviation over its ensemble of functionals, with the structures and densities held.", "It wasn't set against any competing phase."], "caution": "Some of these results are doubtful; see the notes after them.", "structure": {"cell": {"a": 4.915, "b": 8.484, "c": 8.504, "alpha": 112.67, "beta": 94.3, "gamma": 94.47}, "sites": [["W", "2i", 0.0206, 0.1965, 0.2748], ["W", "2i", 0.2715, 0.72, 0.2447], ["O", "2i", 0.1347, 0.1704, 0.0871], ["O", "2i", 0.3781, 0.5303, 0.2196], ["F", "2i", 0.0921, 0.3473, 0.8488], ["F", "2i", 0.116, 0.5957, 0.6694], ["F", "2i", 0.1287, 0.7762, 0.4632], ["F", "2i", 0.1156, 0.9858, 0.2907], ["F", "2i", 0.3313, 0.303, 0.4267], ["F", "2i", 0.3322, 0.9144, 0.7938], ["F", "2i", 0.3569, 0.7406, 0.0469], ["F", "2i", 0.4251, 0.1291, 0.6322]], "relaxed_in": "r²SCAN+rVV10", "starting_structure": "a guess, made by exchanging O and F in an entry of the Crystallography Open Database"}, "values": {"formation_energy_in_BEEF-vdW_in_eV_per_atom": "-2.68 (relaxed again to an a axis 8% longer than its ground state's)", "spread_of_the_formation_energy_over_BEEF-vdW's_ensemble_in_eV_per_atom": "0.2 (relaxed again to an a axis 8% longer than its ground state's)"}, "notes_on_the_results": {"notes": ["The crystal was relaxed again in BEEF-vdW, without spin, as its ground state had no moments, and its volume grew by 20.1%.", "Formation energy: −2.680 eV per atom, with a spread of 0.200, from bcc W (space group Im-3m), O₂ molecules and F₂ molecules.", "In BEEF-vdW the crystal relaxed again to an a axis 8% longer than its ground state's. So a difference from a value for the ground state's structure may be partly the structure's."], "on_the_method": {"uncertainty_of_the_calculation": {"formation energy": "0.2 eV per atom"}}}, "run_times": {"this_calculation": ["VASP, BEEF-vdW single point (24 atoms, 16 k-points, light settings): 49 s on 32 vCPUs (Intel Xeon).", "The learned potential PET-OMat, finite-difference Hessian to precondition DFT's relaxation, 3 runs (24 atoms): 12 to 16 s each on 4 vCPUs (AMD EPYC), summing to 40 s.", "VASP, BEEF-vdW relaxation, 3 runs (24 atoms): from 6.3 min (12 k-points, 4 steps) to 32 min (16 k-points, 12 steps) on 32 vCPUs (AMD EPYC), summing to 50 min.", "VASP, BEEF-vdW single point with its error ensemble (24 atoms, 54 k-points): 4.5 min on 32 vCPUs (AMD EPYC).", "VASP, BEEF-vdW single point with its error ensemble, 3 runs: from 21 s (1 atom, 19×19×19 k-mesh) to 4.4 min (2 atoms, 1 k-point, spin-polarised) on 16 vCPUs, summing to 7.7 min.", "Together these used 32 vCPU-hours."]}}